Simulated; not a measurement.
{"formula": "Sc2BiSe", "space_group": "R-3m", "property": "orbital make-up of the electronic states", "method": {"name": "r²SCAN, with Löwdin's projections of the states", "program": "our DFT code", "known_error": "In our tests on 61 crystals, our DFT code and VASP agreed within 0.05 eV on a centre and 1 point on a share nine times in ten, but another choice of orbitals often changes a share by 10 to 60% of itself, and typically moves a centre by 0.1 eV, or by 0.3 for an early metal's d and 0.7 for a metal's p."}, "notes": ["Our DFT code projects the states on free atoms' orbitals, made orthogonal by Löwdin's method, and our own script averages over energy, so counts and shares are approximate.", "A shell's centre is the mean energy of the middle 80% of its filled states, over all its element's atoms, and its marks are the means around their 10% and 90% points. Its count includes its share of the bonds, so a formally empty shell has one too.", "Energies are from the Fermi level, and states are counted down to −17 eV. A shell may have gaps between its marks, so its centre is a mean and needn't be a level. Weight in a distant band can pull a mark far out, and the centre too.", "Densities of states are of both spins, and are converged to about 5%, except beside narrow peaks and in dips. Those at the Fermi level are averaged over about 0.1 eV, so beside a steep edge they take in its tail.", "The rest of the states lies in shells that aren't named, such as most elements' outer s, or in no orbital, as between the atoms. Most metals' empty p shells aren't projected on, so their neighbours' counts and shares take in part of that weight.", "The d shell of Sc is wide enough to take in part of the neighbours' states, so its weight in the filled states and at the Fermi level can be too high.", "These states are calculated without spin–orbit coupling, which would split Bi 6p and Se 4p."], "structure": {"cell": {"a": 4.028, "c": 20.115}, "sites": [["Sc", "6c", 0, 0, 0.242], ["Bi", "3a", 0, 0, 0], ["Se", "3b", 0, 0, 0.5]], "relaxed_in": "r²SCAN", "starting_structure": "a calculated one from the Alexandria database"}, "values": {"filled_shells": {"Sc 3d": {"electrons_per_atom": 1.9, "centre_eV": -2.72, "lower_mark_eV": -7.6, "upper_mark_eV": -0.3}, "Bi 6s": {"electrons_per_atom": 1.7, "centre_eV": -11.4, "lower_mark_eV": -11.9, "upper_mark_eV": -10.3}, "Bi 6p": {"electrons_per_atom": 4.0, "centre_eV": -2.8, "lower_mark_eV": -4.8, "upper_mark_eV": -1.4}, "Se 4p": {"electrons_per_atom": 4.8, "centre_eV": -5.17, "lower_mark_eV": -6.2, "upper_mark_eV": -3.8}}, "states_at_the_fermi_level_per_eV_per_atom": 0.52, "mean_states_per_eV_per_atom_in_ranges_from_the_fermi_level": {"−1.5 to 0 eV": 0.3, "−0.3 to 0 eV": 0.45, "0 to 0.3 eV": 0.56, "0 to 1.5 eV": 1.17}, "shares_at_the_fermi_level_percent": {"Sc 3d": 84, "Bi 6p": 6, "Se 4p": 2, "the rest": 7}, "states_at_the_fermi_level_per_eV_per_atom_of_its_element": {"Sc 3d": 0.87, "Bi 6s": 0.006, "Bi 6p": 0.12, "Se 4p": 0.05}}, "ground_state": {"method": "r²SCAN", "program": "our DFT code", "energy_above_hull_meV_per_atom": 53, "magnetic_order": "none"}, "notes_on_the_results": {"notes": ["Within 1.5 eV of the Fermi level the density of states, per eV and atom and averaged over about 0.1 eV, is highest (2.80) at the upper end of that range. Within 1.5 eV of the Fermi level it is lowest (0.19) at −0.80 eV."]}, "run_times": {"this_property": ["Our DFT code, r²SCAN single point with density of states (4 atoms, 10×10×10 k-mesh, 19×19×19 k-mesh for the density of states): 12 s on 16 vCPUs (AMD EPYC)."]}}